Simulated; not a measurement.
{"formula": "Sc2Mn3Rh", "space_group": "P6_3/mmc", "property": "magnetic moments under pressure", "method": {"name": "r²SCAN, from cells of slightly less and more volume with the shape and atoms relaxed, at 0 K", "program": "dft", "known_error": "In our tests of r²SCAN on three strongly magnetic metals, the net moment's fall with pressure was within 12% of the measured one in two of them, but three times too small in YFe₂, and in 29 crystals whose d ln m/d ln V was 1 or more, another meta-GGA found no magnetic order in half, and typically differed by a factor of two in the rest."}, "notes": ["r²SCAN can give V, Cr or Mn moments that are too large, or that the real metal lacks, and may then make it far too soft. In one test, on ten metals in which a third or more of the atoms were of those elements and had at least 1 μB, three bulk moduli were 24 to 43% below the measured ones, and the rest within 18%.", "The remaining notes are on the crystal's structure and ground state.", "r²SCAN can give a metal moments that are too large, or that the real one lacks, and can choose the wrong order.", "r²SCAN's large moments on Mn made several metals' volumes over 5% too large in our tests."], "caution": "The crystal's structure or ground state is in some doubt; see the notes after the results.", "structure": {"cell": {"a": 5.165, "c": 8.587}, "sites": [["Sc", "4f", "1/3", "2/3", 0.0623], ["Mn", "6h", 0.8316, 0.6632, 0.25], ["Rh", "2a", 0, 0, 0]], "relaxed_in": "r²SCAN", "starting_structure": "a calculated one from the Alexandria database"}, "values": {"log_moment_slope_with_log_volume": 0.98, "hydrostatic_bulk_modulus_GPa": 91.1}, "ground_state": {"method": "r²SCAN", "program": "dft", "energy_above_hull_meV_per_atom": 45, "magnetic_order": "ferrimagnetic"}, "notes_on_the_results": {"notes": ["With 2% less and more volume (steps of 0.02 in ln V), and the shape and atoms relaxed, in the same magnetic order, the pressure changes by +1.89 and −1.75 GPa, which is a bulk modulus of 91.1 GPa. Each 1% of volume changes a by 0.38% and c by 0.23%.", "The integral of the spin density's size, which is 2.03 μB per atom, changes by −2.02% when squeezed and by +1.92% when stretched, so d ln m/d ln V is 0.98. The net moment changes by −0.009 and +0.011 μB per formula unit.", "The remaining notes are on the crystal's structure and ground state.", "A non-collinear magnetic order, of which none was calculated, is likely to be lower.", "In its magnetic order, a distortion strains the crystal by up to 2.8% and shifts atoms by up to 0.02 Å, which is averaged out in the structure that is given."]}, "run_times": {"this_property": ["r²SCAN relaxation in a fixed cell, 6 runs (12 atoms, 500 k-points, spin-polarised): from 24 s (2 steps) to 76 s (3 steps) on 16 vCPUs, summing to 4.7 min."]}}